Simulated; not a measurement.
{"formula": "Ca3Zn2Si3", "space_group": "Cmcm", "property": "Bader charges", "method": {"name": "r²SCAN, with Bader's analysis of the density", "program": "our DFT code", "known_error": "In our tests on over 100 crystals, our DFT code's and VASP's mean charges of an element differed by 0.01 e in the median, and by about 0.3 e at most, in perchlorates, where our DFT code's match a calculation with all the electrons."}, "notes": ["Sites are numbered by element in the order of the structure's list, and are given only where an element's atoms differ by 0.05 e or more.", "A Bader charge is not an oxidation state: in a salt it's usually smaller, and in an alloy it also counts how the atoms share the space.", "Our own script averages the atoms' charges, and gives any maximum of the density on a bond between two like atoms of a non-metal or metalloid to those atoms.", "Electrons between the atoms, as in an electride, count as an atom's unless the density has a maximum there."], "structure": {"cell": {"a": 4.206, "b": 11.003, "c": 15.079}, "sites": [["Ca", "4c", 0, 0.0611, 0.25], ["Ca", "8f", 0, 0.3548, 0.0992], ["Zn", "8f", 0, 0.3558, 0.617], ["Si", "4c", 0, 0.7757, 0.25], ["Si", "8f", 0, 0.0766, 0.0537]], "relaxed_in": "r²SCAN", "starting_structure": "a calculated one from the Alexandria database"}, "values": {"mean_charges_e": {"Ca": 1.38, "Zn": -0.36, "Si": -1.14}, "charges_of_unlike_sites_e": {"Si1": -1.46, "Si2": -0.98}, "mean_basin_volumes_Å3": {"Ca": 14.6, "Zn": 20.8, "Si": 29.7}}, "ground_state": {"method": "r²SCAN", "program": "our DFT code", "energy_above_hull_meV_per_atom": 69, "magnetic_order": "none"}, "run_times": {"this_property": ["Our DFT code, r²SCAN single point with Bader charges (16 atoms, 288 k-points): 14 s on 16 vCPUs (Intel Xeon)."]}}